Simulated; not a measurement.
{"formula": "Ba(ClO3)2", "space_group": "Fdd2", "property": "infrared spectrum", "method": {"name": "r²SCAN, from the harmonic vibrations at Γ and the Born charges", "program": "dft", "known_error": "In our tests of r²SCAN on 200 measured infrared and Raman lines of 41 crystals, half of the frequencies were within 1.6% and nine in ten within 7%, soft ones worst, but no intensity was compared with a measurement."}, "notes": ["By symmetry, the optical modes are 13A2, seen in Raman spectra alone; and 12A1 + 13B1 + 13B2, seen in both Raman and infrared spectra.", "Only a few kinds of bond are examined in naming a mode's motion, so it may also stretch others.", "The lines are at their harmonic, transverse frequencies. Stability away from Γ wasn't calculated. Intensities are areas, averaged over directions and for a mole of the formula as it's written. A relative one has the largest as 100, and is null where symmetry forbids the line. Brackets give the direction of the field that is absorbed. Only the main shares of the kinetic energy are given.", "The remaining notes are on the crystal's structure and ground state.", "The gap in r²SCAN is typically 20 to 30% too narrow, by our tests."], "values": {"infrared_active_lines": 38, "strongest_line_cm-1": 905, "its_intensity_km_per_mol": 1235, "total_intensity_km_per_mol": 3834, "highest_polar_longitudinal_frequency_cm-1": 1079, "lines": [{"frequency_cm-1": 45, "symmetry": "B2 (∥ b)", "relative_intensity": 0, "raman_active": true, "kinetic_energy": "O 84%", "motion": "turns ClO₃ groups"}, {"frequency_cm-1": 50, "symmetry": "B1 (∥ a)", "relative_intensity": 1, "raman_active": true, "kinetic_energy": "O 75%, Cl 17%", "motion": "turns ClO₃ groups"}, {"frequency_cm-1": 57, "symmetry": "A2", "relative_intensity": null, "raman_active": true, "kinetic_energy": "O 36%, Ba 33%, Cl 31%", "motion": "shifts ClO₃ groups"}, {"frequency_cm-1": 63, "symmetry": "A1 (∥ c)", "relative_intensity": 0, "raman_active": true, "kinetic_energy": "O 58%, Cl 30%", "motion": "shifts ClO₃ groups"}, {"frequency_cm-1": 65, "symmetry": "B1 (∥ a)", "relative_intensity": 0, "raman_active": true, "kinetic_energy": "Ba 57%, O 24%, Cl 19%"}, {"frequency_cm-1": 69, "symmetry": "B2 (∥ b)", "relative_intensity": 0, "raman_active": true, "kinetic_energy": "Ba 56%, O 29%, Cl 15%"}, {"frequency_cm-1": 78, "symmetry": "A2", "relative_intensity": null, "raman_active": true, "kinetic_energy": "O 55%, Cl 29%, Ba 16%", "motion": "shifts ClO₃ groups"}, {"frequency_cm-1": 93, "symmetry": "B2 (∥ b)", "relative_intensity": 3, "raman_active": true, "kinetic_energy": "O 47%, Ba 46%"}, {"frequency_cm-1": 104, "symmetry": "A1 (∥ c)", "relative_intensity": 0, "raman_active": true, "kinetic_energy": "O 79%, Cl 18%", "motion": "shifts ClO₃ groups"}, {"frequency_cm-1": 107, "symmetry": "B1 (∥ a)", "relative_intensity": 0, "raman_active": true, "kinetic_energy": "O 73%, Cl 21%"}, {"frequency_cm-1": 109, "symmetry": "A2", "relative_intensity": null, "raman_active": true, "kinetic_energy": "O 45%, Ba 34%, Cl 21%"}, {"frequency_cm-1": 116, "symmetry": "A1 (∥ c)", "relative_intensity": 3, "raman_active": true, "kinetic_energy": "O 69%, Ba 18%", "motion": "turns ClO₃ groups"}, {"frequency_cm-1": 117, "symmetry": "A2", "relative_intensity": null, "raman_active": true, "kinetic_energy": "O 76%"}, {"frequency_cm-1": 120, "symmetry": "B1 (∥ a)", "relative_intensity": 2, "raman_active": true, "kinetic_energy": "O 67%, Ba 28%", "motion": "turns ClO₃ groups"}, {"frequency_cm-1": 121, "symmetry": "B1 (∥ a)", "relative_intensity": 5, "raman_active": true, "kinetic_energy": "O 46%, Ba 39%"}, {"frequency_cm-1": 122, "symmetry": "B2 (∥ b)", "relative_intensity": 0, "raman_active": true, "kinetic_energy": "O 80%", "motion": "turns ClO₃ groups"}, {"frequency_cm-1": 124, "symmetry": "B2 (∥ b)", "relative_intensity": 1, "raman_active": true, "kinetic_energy": "O 54%, Cl 29%, Ba 17%"}, {"frequency_cm-1": 127, "symmetry": "A1 (∥ c)", "relative_intensity": 1, "raman_active": true, "kinetic_energy": "O 83%, Cl 15%", "motion": "turns ClO₃ groups"}, {"frequency_cm-1": 131, "symmetry": "A2", "relative_intensity": null, "raman_active": true, "kinetic_energy": "O 78%, Cl 22%", "motion": "turns ClO₃ groups"}, {"frequency_cm-1": 136, "symmetry": "A1 (∥ c)", "relative_intensity": 3, "raman_active": true, "kinetic_energy": "O 65%, Cl 24%", "motion": "turns ClO₃ groups"}, {"frequency_cm-1": 142, "symmetry": "B2 (∥ b)", "relative_intensity": 1, "raman_active": true, "kinetic_energy": "O 56%, Cl 33%", "motion": "shifts ClO₃ groups"}, {"frequency_cm-1": 144, "symmetry": "B1 (∥ a)", "relative_intensity": 0, "raman_active": true, "kinetic_energy": "O 66%, Cl 31%"}, {"frequency_cm-1": 145, "symmetry": "A2", "relative_intensity": null, "raman_active": true, "kinetic_energy": "O 72%, Cl 27%"}, {"frequency_cm-1": 163, "symmetry": "A2", "relative_intensity": null, "raman_active": true, "kinetic_energy": "O 98%", "motion": "turns ClO₃ groups"}, {"frequency_cm-1": 167, "symmetry": "B1 (∥ a)", "relative_intensity": 2, "raman_active": true, "kinetic_energy": "O 79%"}, {"frequency_cm-1": 176, "symmetry": "A1 (∥ c)", "relative_intensity": 3, "raman_active": true, "kinetic_energy": "O 75%, Cl 15%"}, {"frequency_cm-1": 187, "symmetry": "B2 (∥ b)", "relative_intensity": 4, "raman_active": true, "kinetic_energy": "O 77%"}, {"frequency_cm-1": 467, "symmetry": "B2 (∥ b)", "relative_intensity": 2, "raman_active": true, "kinetic_energy": "O 87%", "motion": "bends ClO₃ groups"}, {"frequency_cm-1": 469, "symmetry": "B1 (∥ a)", "relative_intensity": 0, "raman_active": true, "kinetic_energy": "O 86%", "motion": "bends ClO₃ groups"}, {"frequency_cm-1": 473, "symmetry": "A2", "relative_intensity": null, "raman_active": true, "kinetic_energy": "O 86%", "motion": "bends ClO₃ groups"}, {"frequency_cm-1": 473, "symmetry": "A1 (∥ c)", "relative_intensity": 0, "raman_active": true, "kinetic_energy": "O 88%", "motion": "bends ClO₃ groups"}, {"frequency_cm-1": 502, "symmetry": "A1 (∥ c)", "relative_intensity": 3, "raman_active": true, "kinetic_energy": "O 85%", "motion": "bends ClO₃ groups"}, {"frequency_cm-1": 506, "symmetry": "B2 (∥ b)", "relative_intensity": 0, "raman_active": true, "kinetic_energy": "O 88%", "motion": "bends ClO₃ groups"}, {"frequency_cm-1": 506, "symmetry": "B1 (∥ a)", "relative_intensity": 4, "raman_active": true, "kinetic_energy": "O 87%", "motion": "bends ClO₃ groups"}, {"frequency_cm-1": 507, "symmetry": "A2", "relative_intensity": null, "raman_active": true, "kinetic_energy": "O 84%, Cl 16%", "motion": "bends ClO₃ groups"}, {"frequency_cm-1": 610, "symmetry": "A1 (∥ c)", "relative_intensity": 4, "raman_active": true, "kinetic_energy": "O 67%, Cl 33%", "motion": "bends ClO₃ groups"}, {"frequency_cm-1": 613, "symmetry": "A2", "relative_intensity": null, "raman_active": true, "kinetic_energy": "O 68%, Cl 32%", "motion": "bends ClO₃ groups"}, {"frequency_cm-1": 616, "symmetry": "B1 (∥ a)", "relative_intensity": 4, "raman_active": true, "kinetic_energy": "O 68%, Cl 32%", "motion": "bends ClO₃ groups"}, {"frequency_cm-1": 617, "symmetry": "B2 (∥ b)", "relative_intensity": 0, "raman_active": true, "kinetic_energy": "O 68%, Cl 32%", "motion": "bends ClO₃ groups"}, {"frequency_cm-1": 904, "symmetry": "A1 (∥ c)", "relative_intensity": 8, "raman_active": true, "kinetic_energy": "O 61%, Cl 39%", "motion": "stretches Cl–O antisymmetrically"}, {"frequency_cm-1": 905, "symmetry": "B2 (∥ b)", "relative_intensity": 100, "raman_active": true, "kinetic_energy": "O 61%, Cl 39%", "motion": "stretches Cl–O antisymmetrically"}, {"frequency_cm-1": 911, "symmetry": "A2", "relative_intensity": null, "raman_active": true, "kinetic_energy": "O 67%, Cl 33%", "motion": "stretches Cl–O"}, {"frequency_cm-1": 925, "symmetry": "B1 (∥ a)", "relative_intensity": 38, "raman_active": true, "kinetic_energy": "O 71%, Cl 29%", "motion": "stretches Cl–O"}, {"frequency_cm-1": 941, "symmetry": "A1 (∥ c)", "relative_intensity": 1, "raman_active": true, "kinetic_energy": "O 73%, Cl 27%", "motion": "stretches Cl–O"}, {"frequency_cm-1": 941, "symmetry": "B2 (∥ b)", "relative_intensity": 6, "raman_active": true, "kinetic_energy": "O 73%, Cl 27%", "motion": "stretches Cl–O"}, {"frequency_cm-1": 944, "symmetry": "A2", "relative_intensity": null, "raman_active": true, "kinetic_energy": "O 69%, Cl 31%", "motion": "stretches Cl–O"}, {"frequency_cm-1": 949, "symmetry": "B1 (∥ a)", "relative_intensity": 0, "raman_active": true, "kinetic_energy": "O 62%, Cl 38%", "motion": "stretches Cl–O antisymmetrically"}, {"frequency_cm-1": 1020, "symmetry": "A1 (∥ c)", "relative_intensity": 56, "raman_active": true, "kinetic_energy": "O 65%, Cl 35%", "motion": "stretches Cl–O antisymmetrically"}, {"frequency_cm-1": 1020, "symmetry": "B2 (∥ b)", "relative_intensity": 0, "raman_active": true, "kinetic_energy": "O 64%, Cl 36%", "motion": "stretches Cl–O antisymmetrically"}, {"frequency_cm-1": 1027, "symmetry": "A2", "relative_intensity": null, "raman_active": true, "kinetic_energy": "O 65%, Cl 35%", "motion": "stretches Cl–O antisymmetrically"}, {"frequency_cm-1": 1030, "symmetry": "B1 (∥ a)", "relative_intensity": 50, "raman_active": true, "kinetic_energy": "O 65%, Cl 35%", "motion": "stretches Cl–O antisymmetrically"}]}, "structure": {"cell": {"a": 11.821, "b": 13.448, "c": 7.692}, "sites": [["Ba", "8a", 0, 0, 0], ["Cl", "16b", 0.0504, 0.2304, 0.6898], ["O", "16b", 0.0224, 0.3575, 0.2329], ["O", "16b", 0.0331, 0.1922, 0.1303], ["O", "16b", 0.1194, 0.2032, 0.5374]], "relaxed_in": "r²SCAN", "starting_structure": "a calculated one from the Materials Project"}, "ground_state": {"method": "r²SCAN", "program": "dft", "energy_above_hull_meV_per_atom": 131, "magnetic_order": "none"}, "notes_on_the_results": {"notes": ["The Born charges, as means over directions and each element's atoms, are 2.88 for Ba, 2.40 for Cl and −1.28 for O. A line's dipole needn't follow from the mean Born charges, since their principal values run from 1.13 to 3.17 for Cl and from −2.47 to −0.50 for O."]}, "run_times": {"this_property": ["r²SCAN DFPT Γ-point phonons, permittivity and Born charges with their ground state (18 atoms, 32 k-points, further k-points of its own for the field's response): 54 s on 16 vCPUs (Intel Xeon)."]}}